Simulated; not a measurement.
{"step": "Co(CH3N(CH3)CH2CHN(CH3)CH3)* → Co* + CH3N(CH3)CH2CHN(CH3)CH3*", "face": "Co(0001)", "about": "Part of a network of reactions for the thermal atomic layer deposition of Co on itself. The slab was cut from the crystal at rev-vdW-DF2's lattice (a = 2.478, c = 4.003 Å), and is 6.0 Å thick, with its lowest 50% of atoms held. It's a magnet in rev-vdW-DF2, with up to 1.7 μB on an atom, and the learned potentials that proposed its structures take no spin. In rev-vdW-DF2's tests of this slab with Cl, CO and an adatom, a finer k-mesh than the energies' moved an energy of adsorption by up to 0.02 eV (1.2%), a wider cell (where the site was the same) by 0.01 eV (0.7%), and more held layers by 0.02 eV (0.9%), where the percentages are of those energies' mean size. r²SCAN+rVV10 makes the clean slab a stronger magnet than rev-vdW-DF2 does (1.80 μB an atom against 1.67), and can stand apart on it: counted from CH₄ and H₂, it puts a C atom 0.67 eV higher, against at most 0.13 on the pure metals without spin.", "method": "Plane-wave PAW DFT in our DFT code. rev-vdW-DF2 made the structures and vibrations, from starts that learned potentials proposed, and r²SCAN+rVV10, optB88-vdW and RPBE are single points on those structures. optB88-vdW is close kin to rev-vdW-DF2, so their agreement shows little, and RPBE has no dispersion, so it binds large fragments too weakly. A star marks what is adsorbed. Each fragment is alone in its cell on a clean face, where a film that grows is crowded and rough. Energies are electronic, with no zero-point energy unless they say so. The slab is Co64, with its lowest 32 atoms held, in a cell of 0.85 nm² by 25 Å, with a dipole correction. Its k-mesh is 2×2 shifted for structures and 3×3 shifted for energies, which are extrapolated from a Gaussian smearing of 0.2 eV. Each energy had a search for lower electronic states. rev-vdW-DF2's also tested for a magnet, and the other methods have spin only where it found one. Wavenumbers are with the slab held still, so by the reduced mass the stretch of a bond to one of its atoms is too low, by up to about half where that atom is much the lighter. Reactants and products are each at their lowest found, and apart, from runs that aren't among those timed here. Atoms count as bonded within 1.22 times the sum of their covalent radii plus 0.1 Å, and hollows of different stacking aren't told apart.", "search": "The learned potential PET-MAD began 32 scans, and refined the lowest, which it also tried at 24 other places. Another learned potential climbed from 32 copies of the lowest tops. DFT tried 3 of the lowest paths, and a lower one may exist. Moves between sites and conformers are taken to be faster than the step. One calculator jumped between all these structures, which is the likely cause of any warning on its trajectory's energy.", "known_errors": ["Against 15 barriers of small molecules on Ru, Rh, Ir and NiAl, derived from measurements (three are those of functionals that match molecular beams, one of them RPBE), the mean absolute error was 0.41 eV (46% of the mean size) in rev-vdW-DF2, 0.50 (55%) in r²SCAN+rVV10, 0.35 (39%) in optB88-vdW and 0.16 (18%) in RPBE. On average rev-vdW-DF2 put the 7 from the gas 0.56 eV (77%) too low, the 5 splittings on the surface 0.29 eV (31%) too low and the 3 recombinations 0.28 eV (22%) too high. In rev-vdW-DF2, 29 differences between them of over 0.2 eV (0.87 on average) were 58% off, and 86% had the right sign. So rev-vdW-DF2 missed our pass mark (0.2 eV and 25%, with differences under 50% off and 85% right in sign). RPBE met it. Trends between faces are barely tested. No measured case had a halogen, a precursor or a large ligand, or was on Mo or a silicide.", "In all 26 whole reactions that were checked against tabulated enthalpies (of metal halides, carbonyls and RuO₄), all four methods put the way from the gaseous precursor to the film too far uphill, by a mean 1.6 to 1.9 eV a molecule (47% to 57% of the mean size). Their spread doesn't show this error, and how it's shared among the steps is unknown.", "A random 162 steps were searched again on PET-MAD alone, about three times as hard and from another seed. In rev-vdW-DF2 its top was over 0.1 eV lower (about 14% of a typical barrier) in 24, and that much higher in 11. Only 10 of the lower ones were converged saddles that lead to the products, and those were at most 0.5 eV lower.", "As a test of the program alone, VASP made r²SCAN+rVV10 single points on the same structures for 1099 steps of smaller fragments without spin. Its barriers differed from our DFT code's by a mean 0.004 eV (0.6% of their mean size), and by at most 0.03."], "outcome": "The top is a saddle that was converged on DFT's forces, with a negative curvature along its mode. DFT relaxations from its two sides gave the structures before and after it. Those could stop at 0.05 eV/Å, so either may be a shelf and no true minimum.", "top_above_the_reactants_eV": {"rev-vdW-DF2": 0.93, "r²SCAN+rVV10": 0.97, "optB88-vdW": 0.92, "RPBE": 0.93, "range": "0.05 eV, 5% of their mean size (0.05 eV without RPBE)"}, "reaction_energy_eV": {"rev-vdW-DF2": 0.16, "r²SCAN+rVV10": 0.07, "optB88-vdW": 0.2, "RPBE": 0.36, "range": "0.29 eV, 147% of their mean size (0.13 eV without RPBE)", "signs": "agree"}, "rates": {"about": "By transition-state theory, at kT/h over the highest in free energy of the top and the two sides, with no tunnelling, diffusion or count of equivalent paths. Where two fragments meet, a constant is per site, and is to be multiplied by both coverages. The adsorbate's atoms vibrate harmonically on a rigid slab, with imaginary modes and those under 50 cm⁻¹ raised to that, which understates the entropy of what is loosely bound.", "°C": [200, 300, 400], "forward": {"rev-vdW-DF2_zero_point_change_to_the_top_eV": -0.06, "rev-vdW-DF2_prefactor_over_the_top_at_300_°C_per_s": "8.5e+12", "log10_rate_constant_per_s": {"rev-vdW-DF2": [3.6, 5.2, 6.4], "r²SCAN+rVV10": [3.2, 4.9, 6.1], "optB88-vdW": [3.7, 5.4, 6.5], "RPBE": [3.6, 5.2, 6.4], "range": [0.5, 0.5, 0.4], "range_without_RPBE": [0.5, 0.5, 0.4]}}, "backward": {"rev-vdW-DF2_zero_point_change_to_the_top_eV": -0.03, "rev-vdW-DF2_prefactor_over_the_top_at_300_°C_per_s": "1.1e+13", "log10_rate_constant_per_s": {"rev-vdW-DF2": [5.1, 6.5, 7.5], "r²SCAN+rVV10": [3.8, 5.4, 6.6], "optB88-vdW": [5.6, 7.0, 7.9], "RPBE": [7.2, 8.3, 9.0], "range": [3.4, 2.9, 2.4], "range_without_RPBE": [1.8, 1.6, 1.3]}}}, "in_rev-vdW-DF2": {"apart": {"Co(CH3N(CH3)CH2CHN(CH3)CH3)*": "Co to 3 Co; N to 1 Co; C to 1 Co", "Co*": "Co to 3 Co", "CH3N(CH3)CH2CHN(CH3)CH3*": "N to 1 Co (×2); C to 2 Co; H to 1 Co"}, "along_the_path": {"before": {"eV_against_the_top_on_the_structures_mesh": -0.67, "parting_Co1–N16_Å": 2.04, "bonded": "Co to 4 Co; N to 1 Co; C to 1 Co; H to 1 Co"}, "top": {"eV_against_the_top_on_the_structures_mesh": 0.0, "parting_Co1–N16_Å": 2.88, "bonded": "Co to 3 Co; N to 1 Co; C to 1 Co"}, "after": {"eV_against_the_top_on_the_structures_mesh": -0.15, "parting_Co1–N16_Å": 3.46, "bonded": "Co to 3 Co; N to 1 Co; C to 2 Co; H to 1 Co"}}, "at_the_top": {"bonds_to_the_slab_Å": {"Co1–Co(s)": [2.2, 2.24, 2.3], "N6–Co(s)": [2.11], "C11–Co(s)": [2.02]}, "own_bonds_Å": {"C2–N6": 1.48, "N6–C7": 1.47, "N6–C11": 1.5, "C11–C13": 1.55, "C13–N16": 1.48, "N16–C17": 1.46, "N16–C21": 1.47}, "bader_charge_e": -0.22, "bader_charges_e": {"Co1": 0.09, "C2": 0.29, "N6": -0.94, "C7": 0.3, "C11": 0.05, "C13": 0.31, "N16": -0.94, "C17": 0.31, "C21": 0.31}, "work_function_eV": {"clean": 5.21, "with_it": 3.36}, "d_band_centre_of_the_bonded_atoms_when_clean_eV": -1.39, "moment_of_the_cell_μB": {"clean": 106.89, "with_it": 107.92}, "largest_move_of_a_slab_atom_Å": 0.12, "wavenumbers_cm-1": "62i 64 71 86 91 107 132 149 184 201 208 228 239 259 273 295 302 378 396 429 448 460 538 586 721 791 891 932 953 991 1005 1026 1069 1070 1096 1125 1144 1171 1190 1212 1235 1267 1309 1361 1369 1381 1388 1394 1407 1416 1421 1426 1428 1434 1436 1445 1455 2544 2786 2804 2828 2865 2875 2896 2930 2954 2957 2960 2994 2995 3007 3039", "structure_Å": "Co1 0.00 0.00 1.67; C2 -5.79 -2.79 2.96; H3 -5.93 -3.88 2.99; H4 -5.69 -2.40 4.00; H5 -6.68 -2.34 2.49; N6 -4.59 -2.48 2.16; C7 -3.44 -3.13 2.80; H8 -3.57 -4.22 2.76; H9 -3.35 -2.81 3.86; H10 -2.51 -2.87 2.26; C11 -4.43 -1.01 1.88; H12 -5.51 -0.67 1.87; C13 -3.90 -0.09 3.01; H14 -4.21 -0.50 4.00; H15 -4.47 0.84 2.87; N16 -2.48 0.33 3.10; C17 -1.66 -0.53 3.96; H18 -2.08 -0.63 4.99; H19 -1.55 -1.53 3.52; H20 -0.65 -0.08 4.07; C21 -2.40 1.72 3.57; H22 -2.94 2.38 2.88; H23 -1.35 2.04 3.59; H24 -2.82 1.84 4.60; Co(s) -1.11 -0.79 -0.05; Co(s) 0.23 1.48 0.01; Co(s) 1.48 -0.74 0.07; Co(s) -4.73 -2.91 0.10; Co(s) -3.52 -0.73 0.10"}}, "run_times": ["a search for a fragment's poses with the learned potential PET-MAD (88 atoms): 1,134 s on 16 vCPUs (AMD EPYC).", "a search for a step's saddles with the learned potential PET-MAD (88 atoms): 1,933 s on 16 vCPUs (AMD EPYC).", "rev-vdW-DF2 search for a saddle and its ends in our DFT code, with the learned potential PET-MAD choosing the steps, 2 runs (88 atoms): 1,178 to 1,297 s each on 16 vCPUs (Intel Xeon).", "rev-vdW-DF2 relaxation of a slab in our DFT code (64 atoms): 82 s on 16 vCPUs (Intel Xeon).", "rev-vdW-DF2 single point on a slab in our DFT code, with a search for lower electronic states, 3 runs (64 to 88 atoms): 125 to 611 s each on 16 vCPUs (AMD EPYC, Intel Xeon).", "r²SCAN+rVV10 single point on a slab in our DFT code, with a search for lower electronic states, 2 runs (64 to 88 atoms): 301 to 312 s each on 16 vCPUs (AMD EPYC).", "optB88-vdW single point on a slab in our DFT code, with a search for lower electronic states, 2 runs (64 to 88 atoms): 136 to 256 s each on 16 vCPUs (AMD EPYC, Intel Xeon).", "RPBE single point on a slab in our DFT code, with a search for lower electronic states, 2 runs (64 to 88 atoms): 103 to 198 s each on 16 vCPUs (AMD EPYC, Intel Xeon).", "searches for saddles and their ends with a learned potential, and not DFT (88 atoms): 9 s on one shared H100.", "rev-vdW-DF2 force constants of an adsorbate by finite differences in our DFT code, 4 runs (88 atoms): 664 to 3,549 s each on 16 vCPUs (AMD EPYC, Intel Xeon)."]}